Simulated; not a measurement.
{"formula": "MgTi2O5", "space_group": "Cmcm", "property": "point defect", "of": {"defect": "interstitial Ti"}, "method": {"name": "r²SCAN supercell at one k-point, searched from several starting structures in PBEsol, corrected for its size, and set against HSE06's band edges", "program": "VASP 6.6.1, with our DFT code for the band edges and the permittivity, and pydefect 0.10.1 for the correction", "known_error": "This sort of defect wasn't checked systematically, but donors' levels deeper than 0.1 eV were 0.4 eV from measured ones on average, and anion vacancies' 0.6 eV; formation energies were 0.5 eV off for Schottky and Frenkel pairs, nearly all in halides, and a like calculation of neutral oxygen vacancies was 0.8 eV off."}, "notes": ["Charges from +4 to +2 were calculated, in a supercell of 80 atoms whose images lie 9.7 Å apart. There, at one mean-value k-point, away from Γ, VASP relaxed seven defect structures with PBEsol, and then, with r²SCAN, the best at each charge that the defect held. A relaxation stops, often at its first step in the second functional, once it is predicted to gain under 4 meV more in the first or 8 meV in the second, and that gain is counted. One that runs out of steps may have up to 50 meV left. The size correction (after Kumagai and Oba) uses a static permittivity of 19 to 27 by axis.", "Where Ti has a partly filled d or f shell, its levels are less sure, since r²SCAN misplaces such a shell.", "The remaining notes are on the crystal's structure and ground state.", "In a wide-gap oxide of Ti, V, Nb, Ta, Mo or W, the gap in r²SCAN is typically 0 to 15% below the measured edge of absorption, by our tests."], "caution": "Some of these results are doubtful; see the notes after them.", "structure": {"cell": {"a": 3.729, "b": 9.725, "c": 10.015}, "sites": [["Mg", "4c", 0, 0.196, 0.25], ["Ti", "8f", 0, 0.1328, 0.5672], ["O", "4c", 0, 0.7832, 0.25], ["O", "8f", 0, 0.0465, 0.113], ["O", "8f", 0, 0.3137, 0.0623]], "relaxed_in": "r²SCAN", "starting_structure": "a calculated one from the Materials Project"}, "values": {"host_band_gap_eV": 4.48, "further_charges_may_be_stable": true, "transition_levels": [{"charges": "+4/+3", "above_valence_band_eV": 2.85, "below_conduction_band_eV": 1.63}, {"charges": "+3/+1", "above_valence_band_eV": null, "below_conduction_band_eV": null}], "formation_energy_with_fermi_level_at_valence_band_top_eV": {"+4": -11.71, "+3": -8.86, "+2": -4.43, "+1": null}, "formation_energy_with_fermi_level_in_mid_gap_eV": -2.75, "growth_for_these_energies": {"favours_the_defect": "most", "chemical_potentials_from_elements_at_0_K_eV": {"Ti": -2.29}, "in_equilibrium_with": ["solid MgTiO₃ from the Materials Project", "solid Mg₁₁Ti₂₅O₆₀ from the Materials Project"]}, "opposite_growth": {"chemical_potentials_from_elements_at_0_K_eV": {"Ti": -7.79}, "in_equilibrium_with": ["O₂ gas at 1000 K and 1 bar", "solid MgTiO₃ from the Materials Project"], "adds_to_formation_energy_eV": 5.5}, "unpaired_electrons": {"+4": 0, "+3": 1}, "capture_of_a_carrier": {"charge_before": 3, "captures": "hole", "zero_phonon_line_eV": 2.85, "relaxation_energy_eV": 0.83, "mean_phonon_energy_meV": 70, "huang_rhys_factor": 11.9, "classical_barrier_to_nonradiative_capture_eV": 1.23, "emission_peak_if_radiative_eV": 2.02, "emission_width_at_300_K_eV": 0.61}}, "ground_state": {"method": "r²SCAN", "program": "our DFT code", "energy_above_hull_meV_per_atom": 0, "magnetic_order": "none"}, "notes_on_the_results": {"notes": ["Aligned by the mean electrostatic potential, HSE06's valence-band top lies 0.66 eV below r²SCAN's, and its conduction-band bottom 0.58 eV above r²SCAN's, whose gap is 3.24 eV with the supercell's settings. Unless it is said below, a deep level stays put while those edges move, so its depth changes by that edge's shift.", "The level (+3/+1) isn't settled: at a charge of +1, its electron might trap itself in so polar a crystal, and no distortion that would trap it was calculated. It isn't known whether the defect can turn negative.", "At a charge of +4, it has 6 O at 2.03 to 2.07 Å. At a charge of +3, with one unpaired electron and 71% of the atoms' spin on one Ti, it has 6 O at 2.09 to 2.16 Å. At a charge of +2, it has 5 O at 1.93 to 2.01 Å.", "From its element at 0 K, whatever else that would form, it costs 2.30 eV less.", "At a charge of +3 the defect can capture a hole from the valence-band top, which frees 2.85 eV. The atoms then move, by 2.4 amu^½ Å in mass-weighted distance, and give 0.83 eV to phonons, so the emission peaks at 2.02 eV. Of that relaxation, 0.37 eV is the correction for the cell's size, mostly for the ions' polarisation beyond it. The motion and its forces are only those within the cell. By the forces that set off that motion, the phonons' mean energy is 70 meV, and so the Huang–Rhys factor is 12. That makes the band 0.57 eV wide at half its height in the cold, and 0.61 eV at 300 K. The two states' parabolas cross 1.2 eV up, which is the classical barrier to capture without light. Any error in HSE06's gap passes into these energies. Stiff modes rule the phonons' mean energy, so the Huang–Rhys factor is a lower bound. The hole is taken from its band's edge, though by this method it first traps itself in this crystal, by 0.59 eV, which would lower the zero-phonon line by as much. In our tests in GaN, this method's emission peaks were 0.15 to 0.9 eV too low.", "These further numbers aren't settled. With a calculated band mass of 1.9 free-electron masses, a hydrogen-like model would bind the electron at a charge of +1 by roughly 0.2 eV.", "Whether a charge more negative than +1 is stable isn't known, since that turns on an energy that this method can't give.", "These numbers aren't settled, and are only for information. With the Fermi level at the valence-band top, the formation energy came out at −0.14 eV or less at a charge of +1 and 4.29 eV or less at 0. A bound isn't a run's energy, but that of the next charge with a weakly bound carrier added.", "O₂ is taken as no richer than at 1000 K and 1 bar, and all else is at 0 K. With the Fermi level less than 2.95 eV above the valence-band top its energy is below zero, so it would form until it had pushed the Fermi level back.", "The size correction reaches 1.8 eV, so the energy at a charge of +4 is less sure. Each charge's spin was chosen in PBEsol, at a k-point that splits degenerate levels, so a higher one may be the true one. Only its likeliest places were calculated, so a lower one may have been missed. Only the nearest neighbours are listed, so longer bonds may be left out. In such a compound of Ti, HSE06's gap may be too wide as well as too narrow, and the levels' depths err with it. The edges' error also passes into the formation energies of charged states, and of those with a shallow or localised carrier."]}, "run_times": {"this_property": ["Our DFT code, r²SCAN single point (16 atoms, 48 k-points): 5 s on 4 vCPUs (AMD EPYC).", "Our DFT code, HSE06 single point with band energies (16 atoms, 30 k-points, bands at 3 k-points): 40 s on 16 vCPUs (AMD EPYC).", "Our DFT code, r²SCAN single point with band energies (16 atoms, 108 k-points, bands at 4 k-points): 7 s on 4 vCPUs (AMD EPYC).", "Our DFT code, r²SCAN DFPT Γ-point phonons, permittivity and Born charges with their ground state (16 atoms, 48 k-points, further k-points of its own for the field's response): 28 s on 16 vCPUs (AMD EPYC).", "pydefect, finite-size charge corrections, 12 runs: 2 to 3 s each on 4 vCPUs (AMD EPYC), summing to 32 s.", "Its runs, timed or not, include those on the perfect crystal, and any on an element, but not those behind its hull of competing phases."]}}